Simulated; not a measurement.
{"film": "amorphous In–Ga oxide (In:Ga = 3:1)", "defect": "an oxygen vacancy", "method": "Plane-wave PAW DFT in VASP 6.6.1, with the potentials In_d, Ga_d_GW, Zn, O and H, at 450 eV, in a periodic amorphous cell of about 72 metal atoms, made self-consistent at the one k-point (¼, ¼, ¼). Each run begins with a rough one in PBEsol, which in a charged cell gives a BRMIX warning, as it starts from neutral atoms. Every run is a single point at a structure that r²SCAN relaxed in our DFT code, in a cell that a learned potential had quenched. A defect's structure is a minimum from a search about one site. It needn't be the lowest there, nor its charge the stable one. The cell has one defect for about 100 O, and a uniform background cancels any charge. Its O are matched to the perfect film's by the least movement, which also names any vacant site, and a distance from the defect is from the nearest of that site and its H. r²SCAN and LAK are meta-GGAs, and HSE06 is a screened hybrid. A shift is a core electron's binding energy, as XPS sees it, less its element's mean in the perfect cell. An initial-state shift has no hole, and is that of the depth of r²SCAN's 1s level, for the metals too. A shift with the hole comes from the cost in total energy of taking an electron from one atom's O 1s, In 3d, Ga 2p or Zn 2p shell and out of the cell, while the valence electrons relax, without spin, and the atoms and the other core electrons are held. That cost less the 1s level's depth is set against its mean over eight O, or two atoms of that metal, drawn at random from the perfect cell, and the difference is added to the initial-state shift. A defect's cell is aligned with the perfect one on the levels of the half of the atoms that lie furthest from the defect. The atoms described are any hydroxyl's O, the nearest metal to any H on metal and, where electrons are trapped, the nearby metal or pair of metals whose spheres gain most s electrons in r²SCAN. Beside an H, those must also match the metals that hold the electrons in our DFT code. If that leaves no O or no metal, the most changed one is added, which is that within 4 Å whose 1s level the defect moves most, up or down. In, Ga and Zn count as bonded to O within 2.65, 2.35 and 2.5 Å, and to H within 2.45, 2.2 and 2.25, and H to O within 1.3.", "film's_making": "The film is modelled by 8 cubic, periodic and stoichiometric cells of 180 atoms, with no surface and no hydrogen of their own. A learned potential cooled each from a melt, at 10 K/ps from 1,900 to 700 K, at no pressure. r²SCAN relaxed the cells to zero pressure, though a cube keeps a shear stress of about 1 GPa, and aged them: it put a vacancy (neutral, and +2) or a proton at each O, or a hydride beside each metal atom, relaxed, undid that and relaxed again, and kept any form that was over 0.04 eV lower with no O–O or metal–metal bond. A wider search can still find lower ones. A sputtered or ALD film isn't made so, and its structure may differ.", "known_errors": "An initial-state shift can have the wrong sign beside a defect: in our first 450 or so defects, r²SCAN's hole added 0.4 to 1.0 eV at a hydroxyl, and took 0.3 to 1.0 eV from a metal with trapped electrons, 0.2 ± 0.1 from a hydride's metal and 0.1 ± 0.2 from an O beside a vacancy. Beside a charged defect that was alone, with no free carriers, the shifts would be roughly 0.2 eV higher for each positive charge and lower for each negative one, which can be 100% of them, and that isn't added. The few drawn atoms leave the zero of the shifts with a hole unsure by about 0.04 eV, or 8% of a shift of 0.5 eV. In five defects' cells, a cutoff of 600 eV or four k-points moved r²SCAN's shifts by at most 0.01 eV, or 2% of their mean size. Between gases, such shifts were within about 5% of those of PySCF with all electrons, though each metal had only two or three gases. No larger cell was tried, and no second code has repeated a film.", "lab_check": "Against hydroxyls' measured O 1s shifts in eight crystalline hydroxides and oxyhydroxides, r²SCAN's were 14% (0.16 eV) off on average, mostly too small, which passes our bar of 25%. LAK's and HSE06's were 12% off. In amorphous InGaZnO₄, ZnGa₂O₄ and ZnAl₂O₄, seven separations of O 1s from a metal's line, less the same in that metal's own oxide, were 92% (0.23 eV) off in r²SCAN, which misses that bar, though the sources themselves scatter by 0.1 to 0.3 eV. The shifts of metal–metal bonds in GaSe and InSe had the right sign and were 33% too small, but are too few for a test. No shift at a vacancy or a hydride was checked.", "series": "XPS shifts: oxygen vacancies in amorphous In–Ga oxide (In:Ga = 3:1)", "cell": {"name": "cell 5, site 78", "atoms_with_no_defect": "In54 Ga18 O108", "side_Å": 13.21, "film's_density_g/cm³": 6.51}, "charge": "0", "metals_about_the_vacant_site_in_the_perfect_film": "In3Ga", "atoms_within_4_Å_of_the_defect_or_described_below,_by_their_numbers_in_this_cell,_xyz_in_Å": "the vacant site: 0.00 0.00 0.00; In 11: -1.30 -1.24 0.03; In 38: 1.04 -0.66 -1.53; Ga 67: 1.20 1.04 1.37; O 112: 0.16 2.16 0.22; O 145: 2.54 0.40 0.00; O 77: 0.01 0.37 2.67; In 41: -1.93 1.86 -0.28; O 110: -2.56 0.26 0.91; O 132: 0.26 -2.73 -0.70; O 149: -1.49 1.47 -2.28; O 160: 2.27 -0.51 2.45; O 155: -2.52 -1.57 -1.63; O 148: 1.93 1.06 -2.64; O 137: -0.10 -1.56 -3.25; Ga 66: 3.47 -0.89 1.04; Ga 64: 0.75 -1.29 3.45; O 105: -2.35 -2.68 1.25; In 7: -1.89 -0.43 -3.30; O 86: 2.66 -1.58 -2.35; O 92: 2.33 2.36 2.08", "about_this_form": ["In r²SCAN this form's highest filled level lies over the conduction edge or within 0.3 eV of it, so in a larger cell the band may take its electrons."], "atoms": [{"line": "O 1s of atom 112", "is": "the most changed O within 4 Å", "neighbours_(and_how_many_O_each_metal_has)": "Ga at 1.91 Å (5 O), In at 2.07 Å (5 O), In at 2.17 Å (5 O)", "from_the_defect_Å": 2.17, "in_the_perfect_film": "Ga at 1.95 Å (6 O), In at 2.00 Å (4 O), In at 2.08 Å (5 O)", "moved_from_there_Å": 0.41, "initial-state_shift_in_r²SCAN_eV": 0.28, "of_which_the_change_from_the_perfect_film_eV": 0.34, "shift_with_the_hole_eV": {"r²SCAN": 0.17, "LAK": 0.16, "HSE06": 0.15}}, {"line": "In 3d of atom 11", "is": "a metal with a share of the trapped electrons", "neighbours": "O at 2.09, 2.15, 2.16 and 2.27 Å; nearest metal In at 2.87 Å", "from_the_defect_Å": 1.8, "in_the_perfect_film": "O at 2.05, 2.08, 2.09, 2.15 and 2.18 Å; nearest metal In at 3.13 Å", "moved_from_there_Å": 0.29, "s_electrons_gained_in_r²SCAN": 0.1, "initial-state_shift_in_r²SCAN_eV": 0.2, "of_which_the_change_from_the_perfect_film_eV": 0.23, "shift_with_the_hole_eV": {"r²SCAN": -0.51, "LAK": -0.58, "HSE06": -0.6}}, {"line": "In 3d of atom 38", "is": "a metal with a share of the trapped electrons", "neighbours": "O at 2.04, 2.23, 2.25, 2.37 and 2.39 Å; nearest metal In at 2.87 Å", "from_the_defect_Å": 1.96, "in_the_perfect_film": "O at 2.01, 2.07, 2.19, 2.20, 2.37 and 2.38 Å; nearest metal In at 3.20 Å", "moved_from_there_Å": 0.14, "s_electrons_gained_in_r²SCAN": 0.08, "initial-state_shift_in_r²SCAN_eV": 0.07, "of_which_the_change_from_the_perfect_film_eV": 0.29, "shift_with_the_hole_eV": {"r²SCAN": -0.65, "LAK": -0.72, "HSE06": -0.77}}], "other_atoms_within_4_Å": {"columns": "the atom (and its neighbours), its distance from the defect in Å, its initial-state shift in r²SCAN, and the change in that from the perfect film, in eV", "rows": ["Ga 67 (5 O, was 6 O) 2.10 0.21 0.29", "O 145 (In2Ga2) 2.58 0.50 0.30", "O 77 (InGa2) 2.69 -0.25 0.30", "In 41 (5 O) 2.70 0.45 0.21", "O 110 (In4) 2.73 -0.25 0.14", "O 132 (In4) 2.83 0.12 -0.16", "O 149 (In4) 3.09 0.39 -0.11", "O 160 (InGa3) 3.38 0.01 0.05", "O 155 (In3) 3.38 -0.48 -0.20", "O 148 (In4) 3.44 0.08 -0.06", "O 137 (In3) 3.61 -0.64 -0.10", "Ga 66 (4 O) 3.74 0.24 0.11", "Ga 64 (5 O) 3.76 -0.31 0.04", "O 105 (In3Ga) 3.78 0.89 -0.07", "In 7 (6 O) 3.83 -0.31 -0.10", "O 86 (In3) 3.89 -0.62 -0.13", "O 92 (In3Ga) 3.92 -0.05 0.20"]}, "initial-state_shifts_in_r²SCAN_of_the_cell's_107_O": {"mean_change_from_the_perfect_film_of_the_13_within_4_Å_eV": 0.04, "greatest_eV": {"here": 0.89, "at_the_same_sites_in_the_perfect_film": 0.96}, "number_over_+0.8_eV": {"here": 1, "at_the_same_sites_in_the_perfect_film": 1}}, "mean_seconds_for_one_hole_on_16_vCPUs,_with_the_last_two_starting_from_r²SCAN's_orbitals": {"the start in PBEsol": 340, "r²SCAN": 486, "LAK": 625, "HSE06": 2694}, "run_times": ["r²SCAN ground state, with core levels and field gradients, in VASP, 2 runs (179 to 180 atoms): 562 to 658 s each on 16 vCPUs (AMD EPYC).", "single points with a core hole in r²SCAN, then LAK, then HSE06, in VASP, 3 runs (179 atoms): 3,132 to 6,045 s each on 16 vCPUs (AMD EPYC, Intel Xeon).", "LAK ground state, with core levels and field gradients, in VASP (179 atoms): 1,102 s on 16 vCPUs (AMD EPYC).", "HSE06 ground state, with core levels and field gradients, in VASP (179 atoms): 3,608 s on 16 vCPUs (Intel Xeon)."]}